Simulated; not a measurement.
{"formula": "GaN", "space_group": "P6_3mc", "property": "point defect", "of": {"defect": "Br on N's site"}, "method": {"name": "DD-RSH-CAM supercell at one k-point, with the atoms relaxed from where r²SCAN left them after a search in PBEsol, and corrected for its size, with r²SCAN's changes of energy in a larger supercell of 140 atoms", "program": "VASP 6.6.1, with our DFT code for the band gap and the permittivities, and pydefect 0.10.1 for the correction", "known_error": "This sort of defect wasn't checked systematically, but donors' levels deeper than 0.1 eV were 0.4 eV from measured ones on average, and anion vacancies' 0.2 eV; those tests had no larger supercell and no relaxation in the hybrid. This method failed a later check on impurities of many sorts, though it would have passed without the cases in Ge. It missed 6 of 24 measured levels, and we allowed at most a fifth. With each missed one put at a band edge, it was off by 19% of the gap on average, and a guess of mid-gap by 28%. That leaves out 82 more, which it hadn't settled or hadn't been run for. Of the 17 in hosts other than Ge it missed 3, and was off by 14%, against that guess's 25%."}, "notes": ["Charges from +2 to 0 were calculated, in a supercell of 72 atoms whose images lie 9.5 Å apart. There, at one mean-value k-point, away from Γ, VASP relaxed ten defect structures with PBEsol, and then, with r²SCAN, the best at each charge that the defect held. A relaxation stops, often at its first step in the second functional, once it is predicted to gain under 4 meV more in the first or 8 meV in the second, and that gain is counted. One that runs out of steps may have up to 50 meV left. The size correction (after Kumagai and Oba) uses a static permittivity of 9.6 to 10.6 by axis.", "Only the nearest neighbours are listed, so longer bonds may be left out.", "A shallow level's depth isn't the hybrid's own, since the model takes its mass and permittivity from the study in r²SCAN.", "The remaining notes are on the crystal's structure and ground state.", "The gap in r²SCAN is typically 20 to 30% too narrow, by our tests."], "caution": "Some of these results are doubtful; see the notes after them.", "structure": {"cell": {"a": 3.183, "c": 5.183}, "sites": [["Ga", "2b", "1/3", "2/3", 0], ["N", "2b", "1/3", "2/3", 0.3768]], "relaxed_in": "r²SCAN", "starting_structure": "a calculated one from the Materials Project"}, "values": {"host_band_gap_eV": 3.63, "stable_charges": [2, 1, 0], "further_charges_may_be_stable": true, "transition_levels": [{"charges": "+2/+1", "above_valence_band_eV": 3.52, "below_conduction_band_eV": 0.11, "kind": "shallow donor"}, {"charges": "+1/0", "above_valence_band_eV": 3.6, "below_conduction_band_eV": 0.03, "kind": "shallow donor"}]}, "ground_state": {"method": "r²SCAN", "program": "our DFT code", "energy_above_hull_meV_per_atom": 0, "magnetic_order": "none"}, "notes_on_the_results": {"notes": ["VASP then relaxed the perfect cell and two of the defect's structures in DD-RSH-CAM, on the same lattice. The perfect cell's atoms hardly moved. The valence-band top is the perfect cell's highest level, moved by r²SCAN's step from its k-point to the true top, and the gap of 3.6 eV is DD-RSH-CAM's by our DFT code. DD-RSH-CAM's share of exact exchange falls from 100% at short range to 18% at long range, which is the inverse of the crystal's electronic permittivity, and is half way between at 0.3 Å.", "With r²SCAN, VASP also relaxed the states that are stable or nearly so in a larger supercell, of 140 atoms whose images lie 12.2 Å apart, and corrected them likewise. That changed their energies by −0.31 eV at +2. DD-RSH-CAM wasn't run in that cell, and its energies at those charges are given the same changes.", "As the Fermi level rises through the gap, the defect's charge goes from +2 to +1, then 0. (+2/+1) is shallow: no deeper state of its electron was found, and a hydrogen-like model with a calculated band mass of 0.19 free-electron masses binds it by roughly 0.11 eV. (+1/0) is shallow: no deeper state of its electron was found, and a hydrogen-like model with a calculated band mass of 0.19 free-electron masses binds it by roughly 0.027 eV. No negative state was found to be stable in the gap.", "Counting from the valence-band top, the study from r²SCAN's energies, in HSE06's gap of 3.2 eV, has (+2/+1) shallow, about 0.11 eV from the conduction-band bottom by a hydrogen-like model; (+1/0) shallow, about 0.027 eV from the conduction-band bottom by a hydrogen-like model.", "At a charge of +2, it has 4 Ga at 2.39 to 2.46 Å, where N had 4 Ga at 1.95 Å.", "In DD-RSH-CAM some of the charge is in a band at a charge of +1, so that state is left out.", "The defect's own relaxation in DD-RSH-CAM gained 0.01 eV at +2.", "No run was made at a negative charge, since the search stops where PBEsol shows no level of the defect's own for more electrons, so such a state isn't ruled out.", "These further numbers aren't settled. A state at a charge of +1 isn't counted, since some of the charge is in a band. If it is counted, then by DD-RSH-CAM's own states, at +2 and +1, (+2/+1) lies 0.61 eV inside the conduction band. The energy of so spread an electron depends on the cell. At its one k-point, the perfect crystal's lowest empty level lies 1.26 eV above the conduction-band bottom, and the electron gains up to 0.35 eV by exchange with itself.", "The functionals r²SCAN, HSE06 and DD-RSH-CAM agree that this defect can turn positive (a donor level), and that it is stable at a charge of +2, +1 and 0. A level counts here however deep it is, and needn't dope the crystal. Further charges may be stable in each. Of the levels that can be compared, (+2/+1) differs most: r²SCAN, HSE06 and DD-RSH-CAM make it shallow by the same hydrogen-like model, and differ by under 1% of the gap. These results aren't independent: each hybrid starts from r²SCAN's structures and spins and tries no other charge, and r²SCAN takes HSE06's band edges."]}, "run_times": {"this_property": ["Our DFT code, r²SCAN DFPT permittivity and Born charges with their ground state (4 atoms, 486 k-points, further k-points of its own for the field's response): 12 s on 4 vCPUs (Intel Xeon).", "Our DFT code, RPA@r²SCAN dielectric matrix at one q-point with its ground state (4 atoms, 18 k-points, 408 empty bands, 150 eV screening cutoff): 4 s on 4 vCPUs (AMD EPYC).", "Our DFT code, DD-RSH-CAM single point (4 atoms, 245 k-points): 9 s on 16 vCPUs (AMD EPYC).", "Our DFT code, r²SCAN single point (4 atoms, 245 k-points): 5 s on 4 vCPUs (AMD EPYC).", "Our DFT code, HSE06 single point (4 atoms, 245 k-points): 9 s on 16 vCPUs (AMD EPYC).", "Our DFT code, r²SCAN single point with band energies (4 atoms, 486 k-points, bands at 4 k-points): 3 s on 4 vCPUs (AMD EPYC).", "Our DFT code, r²SCAN DFPT Γ-point phonons, permittivity and Born charges with their ground state (4 atoms, 486 k-points, further k-points of its own for the field's response): 17 s on 4 vCPUs (AMD EPYC).", "pydefect, finite-size charge corrections, 12 runs: 2 to 4 s each on 4 vCPUs, summing to 33 s.", "Its runs, timed or not, include those on the perfect crystal, and the semilocal search for the defect's structures."]}}